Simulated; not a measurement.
{"formula": "Ag5Ga2Sn", "space_group": "Immm", "property": "optical response and colour of a metal", "method": {"name": "r²SCAN", "program": "dft", "known_error": "In our tests on 21 metals, its reflectance near 633 nm missed the measured one by 4 percentage points in the median, but by 19 to 28 in copper, TiN and AuAl₂, and in an earlier test by 38 in VN."}, "notes": ["The spectrum is that of independent particles, without local fields or spin–orbit coupling. The free electrons' damping isn't calculated, but taken as 0.1 eV. The transitions between bands are smeared by 0.1 eV, and their lifetimes, which would smooth peaks and dips, are left out.", "A reflectance is a flat surface's at normal incidence, and the colour is that of its mirror reflection in daylight. They and ε are means over polarisations. The film is free-standing and has that mean ε, and the sunlight is AM1.5G. The sphere is far smaller than the wavelength, and a value for a range is a mean over photon energy.", "r²SCAN puts the filled d bands of Ag too high, so any transitions from them begin too low, in a true metal by some tenths of an eV.", "The lowest plasmon is taken as the first energy at which ε₁ rises through zero with an ε₂ under 2, or under 5 if that zero is sharp. The strongest peak of energy loss can lie far higher. Over 8 eV ε₁ often grazes zero, so the plasmon can be many eV wide, and another zero could have counted. Its energy hasn't been tested against measurement.", "The remaining notes are on the crystal's structure and ground state.", "r²SCAN puts grey tin, the reference for Sn, about 0.1 eV per atom too far below white tin, the metal (against the real difference in Mehl et al., arXiv:2010.07168). So a metal's formation energy can be about 0.1 eV too high for each Sn atom, as our fit to measured intermetallics also finds, with a wide scatter. That changes its energy above the hull only where elemental Sn is a competing phase."], "structure": {"cell": {"a": 3.049, "b": 8.872, "c": 10.833}, "sites": [["Ag", "2a", 0, 0, 0], ["Ag", "8l", 0, 0.271, 0.3651], ["Ga", "4i", 0, 0, 0.2469], ["Sn", "2d", 0.5, 0, 0.5]], "relaxed_in": "r²SCAN", "starting_structure": "a calculated one from the Alexandria database"}, "values": {"unscreened_plasma_energy_of_free_electrons_eV": 6.91, "least_unscreened_plasma_energy_over_polarisations_eV": 6.32, "polarisation_of_plasmon_and_onset": "along a", "lowest_plasmon_eV": 10.14, "interband_onset_eV": null, "reflectance_percent": {"450 nm": 76, "550 nm": 77, "633 nm": 78, "650 nm": 78}, "permittivity_at_633_nm": {"ε1": -23, "ε2": 17}, "interband_ε2": {"0.5 eV": 119, "0.75 eV": 79, "1 eV": 49, "1.25 eV": 39, "1.5 eV": 29, "2 eV": 16, "3 eV": 7.5, "5 eV": 3.8}, "plasmonic_quality_−ε1/ε2_at_633_nm": 1.4, "colour_CIELAB": {"L*": 90, "a*": -1, "b*": 1, "C*": 1}, "sunlight_absorbed_by_an_opaque_piece_percent": 20, "daylight_through_a_10_nm_film_percent": 21, "width_of_hyperbolic_range_eV": 0.0, "absorption_of_a_small_sphere_in_water_um2_per_um3": {"400 to 700 nm": 10, "700 to 1350 nm": 2.3}, "mean_interband_ε2_from_800_to_2500_nm": 59}, "ground_state": {"method": "r²SCAN", "program": "dft", "energy_above_hull_meV_per_atom": 82, "magnetic_order": "none"}, "notes_on_the_results": {"notes": ["The free electrons' plasma energy is 6.91 eV (7.2 along a, 6.3 along b and 7.2 along c). The plasmon is given for light polarised along a, where the crystal conducts best. With the transitions between bands, the lowest plasmon lies at 10.14 eV, where that polarisation's ε₁ rises through zero and ε₂, with the free electrons' part, is 1.5.", "For light polarised along a, the ε₂ of the transitions between bands is already over 1 at 0.3 eV, the lowest energy that is looked at, so no onset is given. A clear window, in which it stays under 1 just above the plasmon, is looked for only where the plasmon lies under 5 eV.", "At 633 nm, by axis, ε is −34 + 16i along a, −8.2 + 19i along b and −26 + 15i along c. Depending on the polarisation, it reflects 87% along a, 63% along b and 83% along c, a contrast of 25 points by the unrounded values.", "The absorption of a small sphere of it in water has no strong, clear peak between 0.5 and 5 eV, but rises to 151 μm² per μm³ by 5 eV. The sphere's plasmon needs ε₁ near −3.5 and a small ε₂."]}, "run_times": {"this_property": ["r²SCAN single point with independent-particle optics (8 atoms, 432 k-points, 216-point k-mesh for the optics, 113 bands, k·p interpolation between the k-points): 87 s on 4 vCPUs (Intel Xeon)."]}}